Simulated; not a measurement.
{"formula": "CoP3", "space_group": "Im-3", "property": "the elastic constants, and the bulk, shear and Young's moduli, in a hybrid", "method": {"name": "small strains in a hybrid, starting from the crystal as relaxed in PBE0", "program": "dft", "run_in": "PBE0", "as_run": ["The DFT code strained the relaxed crystal in PBE0. Its stresses are corrected for a coarse k-mesh by runs of r²SCAN. r²SCAN has next to no gap there, so that correction is rough. With unscreened exchange a metal's shear constants may be further off."], "in_general": "The crystal is strained slightly along each independent direction, in the hybrid that relaxed it and its own magnetic order. Each cell's atoms are relaxed on a coarse k-mesh, and r²SCAN's change of stress on a fine one corrects for that, except in a magnetic or correlated insulator, or where a strain nearly closes r²SCAN's gap. The moduli are Hill's means at 0 K. The DFT code relaxes the crystal and each strained cell's atoms, and gives the stresses. Our own scripts combine them and fit the constants."}, "caution": "Some of these results are doubtful; see the notes after them.", "structure": {"cell": {"a": 7.655}, "sites": [["Co", "8c", 0.25, 0.25, 0.25], ["P", "24g", 0, 0.1452, 0.3491]], "relaxed_in": "PBE0", "starting_structure": "a measured one from the Crystallography Open Database"}, "values": {"bulk_modulus_in_GPa": 161, "shear_modulus_in_GPa": 136, "Young's_modulus_in_GPa": 318}, "notes_on_the_results": {"notes": ["The DFT code strained the relaxed crystal in PBE0. Its stresses are corrected for a coarse k-mesh by runs of r²SCAN. r²SCAN has next to no gap there, so that correction is rough. With unscreened exchange a metal's shear constants may be further off.", "Elastic constants in GPa (atoms relaxed under strains of about 2%): C₁₁ = 354, C₁₂ = 63.8, C₄₄ = 130.", "A polycrystal, by Hill's mean: bulk modulus 161 GPa, shear modulus 136 GPa, Young's modulus 318 GPa, Poisson's ratio 0.17.", "With 125 k-points on the coarse mesh in place of 64, the bulk and shear moduli are 161 and 136 GPa, and single strains' stiffnesses move by up to 1%.", "Held at the hybrid's lattice and not its own, and with its atoms relaxed, r²SCAN gives a bulk modulus of 168 GPa and a shear modulus of 134 GPa."], "on_the_method": {"caveats": ["With 125 k-points on the coarse mesh in place of 64, the bulk and shear moduli are 161 and 136 GPa, and single strains' stiffnesses move by up to 1%."]}}, "run_times": {"this_calculation": ["r²SCAN relaxation in a fixed cell for the elastic constants, 3 runs (16 atoms, 9×9×9 k-mesh): from 23 s (3 steps) to 2.9 min (5 steps) on 16 vCPUs, summing to 4.7 min.", "PBE0 relaxation in a fixed cell for the elastic constants, 2 runs (16 atoms, 4×4×4 k-mesh, 4 steps): 2.5 to 3.4 min each on 16 vCPUs (AMD EPYC).", "r²SCAN single point for the elastic constants, 4 runs (16 atoms): from 9 s (5×5×5 k-mesh) to 14 s (4×4×4 k-mesh) on 4 vCPUs, summing to 46 s.", "r²SCAN single point for the elastic constants, 2 runs (16 atoms, 9×9×9 k-mesh): 12 to 30 s each on 16 vCPUs.", "PBE0 single point for the elastic constants, 2 runs (16 atoms, 5×5×5 k-mesh): 2.8 to 3.8 min each on 16 vCPUs.", "Together these used 4.8 vCPU-hours."]}}